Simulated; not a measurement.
{"formula": "Ag2Ga2Se3S", "space_group": "C2", "property": "doping limits", "method": {"name": "r²SCAN supercells of the charged native defects, at one k-point, corrected for their size, and set against HSE06's band edges", "program": "VASP 6.6.1, with our DFT code for the band edges and the permittivity, and pydefect 0.10.1 for the correction", "known_error": "Where two crystals' limits differed by 0.75 eV or more, the one with the lower value had reached the higher measured carrier density in 26 of 26 p-type pairs, mostly against three oxides, and 36 of 47 n-type ones, and in wide gaps the limits can be too hopeful by 0.7 eV or more."}, "notes": ["The limits are from vacancies of Ag, Ga, Se and S; interstitial Ag, Ga, Se and S; the antisites S on Ag, S on Ga, Se on Ag, Se on Ga, Ag on S, Ag on Se, Ga on S, Ga on Se, Ga on Ag and Ag on Ga. Net charges are in brackets, with any spin. With its electrons paired, each is taken at its usual charges, or, if it has none, at growing charges of both signs, up to one that is too great for it, and beyond 4 only as far as its ions' full charges lead. Unpaired electrons are tried where one of those states has a level for them. A listed state needn't be the defect's stable one anywhere in the gap, and at a high charge may include carriers that the host traps beside it. The supercell has 48 atoms, and its images lie 10.9 Å apart. There, at one mean-value k-point, away from Γ, VASP relaxed 107 defect structures with PBEsol, and then, with r²SCAN, each defect's best at each charge that it held. A relaxation stops, often at its first step in the second functional, once it is predicted to gain under 4 meV more in the first or 8 meV in the second, and that gain is counted. One that runs out of steps may have up to 50 meV left. The size correction (after Kumagai and Oba) uses a static permittivity of 10.1 to 10.4 by axis.", "A limit is the Fermi level at which the first of these native defects costs nothing, and says nothing of whether a dopant dissolves or is shallow.", "The remaining notes are on the crystal's structure and ground state.", "r²SCAN puts Cu's and Ag's filled d levels too high, so such a compound's gap is typically 0.6 to 1.1 eV too narrow, and can close."], "values": {"host_band_gap_eV": 1.64, "p_type_limit_above_valence_band_eV": -0.16, "n_type_limit_below_conduction_band_eV": 0.36, "growth_for_these_limits": "the best for each doping"}, "structure": {"cell": {"a": 12.29, "b": 6.011, "c": 5.883, "beta": 118.43}, "sites": [["Ag", "4c", 0.1139, 0, 0.8276], ["Ga", "4c", 0.1246, 0.4961, 0.3764], ["Se", "2a", 0, 0.7206, 0], ["Se", "4c", 0.2429, 0.2359, 0.2699], ["S", "2b", 0, 0.3002, 0.5]], "relaxed_in": "r²SCAN", "starting_structure": "a calculated one from the Materials Project"}, "ground_state": {"method": "r²SCAN", "program": "our DFT code", "energy_above_hull_meV_per_atom": 2, "magnetic_order": "none"}, "notes_on_the_results": {"notes": ["Aligned by the mean electrostatic potential, HSE06's valence-band top lies 0.39 eV below r²SCAN's, and its conduction-band bottom 0.22 eV above r²SCAN's, whose gap is 1.04 eV with the supercell's settings. The chemical potentials are bounded by the crystal's competing phases, calculated in our DFT code with r²SCAN at 0 K. Any lower form of its own formula is ignored. These energies put the crystal 2 meV per atom above its competing phases of other formulas, which is within the functional's error, so it is taken as level with them, which narrows the chemical potentials' range or fixes them.", "p-type limit: −0.16 eV, counted from the valence-band top into the gap, and so inside the band. Only with the Fermi level there would Ga on Ag (2+) cost nothing. By HSE06's edges that is too near the edge to tell whether p-type doping is hindered. This is with chemical potentials, counted from the elements at 0 K, of −0.20 eV for Ag, −1.90 eV for Ga, −0.03 eV for Se and −0.22 eV for S, in equilibrium with solid AgGaS₂ from the Materials Project, solid AgGaSe₂ from the Materials Project, solid AgSe₂ (structure by analogy) and solid Ag₉GaSe₆ from the Materials Project. The limit depends on how stable solid AgSe₂ really is, for which only a predicted structure was used.", "In that growth, with the Fermi level at the valence-band top, the formation energies, in the order in which the donors would pin it, are 0.32 eV for Ga on Ag (2+), 0.35 eV for interstitial Ag (+), 1.09 eV for the S vacancy (2+), 1.30 eV for the Se vacancy (2+), 2.06 eV for Ag on S (3+), 2.27 eV for Ag on Se (3+), 2.32 eV for interstitial Ga (3+), 3.24 eV for Ga on S (3+), 3.24 eV for Ga on Se (3+), 2.20 eV for interstitial Ga (2+, spin 1/2), 1.21 eV for Se on Ag (+), 1.25 eV for Se on Ga (+), 1.43 eV for Ga on Ag (+, spin 1/2), 1.72 eV for S on Ag (+), 1.87 eV for Ag on S (+), 1.95 eV for Ag on Se (+), 4.06 eV for Ga on Se (2+, spin 1/2), 2.11 eV for S on Ga (+), 2.55 eV for the Se vacancy (+, spin 1/2), 2.60 eV for interstitial Ga (+), 3.52 eV for Ga on Se (+) and 3.56 eV for Ga on S (+). Where a defect costs more at a greater charge, by these energies it never takes that charge with the Fermi level in the gap. Ga on Ag (2+) has 1 S at 2.38 Å and 3 Se at 2.48 Å, where Ag had 1 S at 2.52 Å and 3 Se at 2.63 to 2.71 Å.", "n-type limit: 0.36 eV, counted from the conduction-band bottom into the gap. With the Fermi level there, the Ag vacancy (−) costs nothing. This is with chemical potentials, counted from the elements at 0 K, of 0.00 eV for Ag, −1.31 eV for Ga, −0.43 eV for Se and −0.61 eV for S, in equilibrium with elemental Ag, solid AgGaS₂ from the Materials Project, solid AgGaSe₂ from the Materials Project and solid Ag₉GaSe₆ from the Materials Project.", "In that growth, with the Fermi level at the conduction-band bottom, the formation energies, in the order in which the acceptors would pin it, are −0.36 eV for the Ag vacancy (−), 0.02 eV for Ag on Ga (2−), 0.58 eV for the Ga vacancy (3−), 0.55 eV for Ag on Ga (−, spin 1/2), 1.27 eV for the Ga vacancy (2−, spin 1/2), 1.61 eV for the S vacancy (2−), 1.67 eV for the Se vacancy (2−), 2.49 eV for interstitial S (2−), 2.53 eV for interstitial Se (2−), 4.30 eV for Ga on S (3−), 1.52 eV for the S vacancy (−, spin 1/2), 4.77 eV for Ga on Se (3−), 1.64 eV for the Se vacancy (−, spin 1/2), 3.92 eV for Ga on S (2−, spin 1/2), 4.08 eV for Ga on Se (2−, spin 1/2), 2.13 eV for Ag on Se (−), 2.25 eV for Ag on S (−), 2.49 eV for interstitial S (−, spin 1/2), 2.86 eV for interstitial Se (−, spin 1/2), 3.04 eV for Ga on S (−) and 3.15 eV for Ga on Se (−). Where a defect costs more at a greater charge, by these energies it never takes that charge with the Fermi level in the gap. Around the Ag vacancy (−), its nearest S (at first 2.52 Å away) moves about 0.15 Å inwards, and its 3 nearest Se (at first 2.63 to 2.71 Å away) move about 0.2 Å inwards.", "S on Ag (3+), S on Ag (2+), S on Ga (3+), S on Ga (2+), Se on Ag (3+), Se on Ag (2+), Se on Ga (3+), Se on Ga (2+), Ag on S (2+), Ag on Se (2+), Ga on S (5+), Ga on S (4+), Ga on Se (5+) and Ga on Se (4+) are left out, since each doesn't hold that charge here, and takes electrons from the valence band or from distant atoms. Ag on S (3−), Ag on S (2−), Ag on Se (3−) and Ag on Se (2−) are left out, since each doesn't hold that charge here, and gives electrons to the conduction band or to distant atoms. Whether a defect holds a charge was tested only in PBEsol or r²SCAN, so a state that is left out might be held with the Fermi level between r²SCAN's band edge and HSE06's. The p-type limit lies beyond r²SCAN's own band edge, so such a state could pin the Fermi level sooner. A hole or an electron in a wide orbital that is made of a band's own states is taken to move with that band's edge from r²SCAN to HSE06. The formation energies above include that change, which is 0.39 eV for the Ga vacancy (2−, spin 1/2), 0.22 eV for Ga on S (2−, spin 1/2) and 0.22 eV for Ga on Se (2−, spin 1/2)."]}, "run_times": {"this_property": ["Our DFT code, r²SCAN single point (8 atoms, 60 k-points): 11 s on 4 vCPUs (AMD EPYC).", "Our DFT code, HSE06 single point with band energies (8 atoms, 75 k-points, bands at 1 k-point): 1.7 min on 16 vCPUs (AMD EPYC).", "Our DFT code, r²SCAN single point with band energies (8 atoms, 5×5×5 k-mesh, bands at 4 k-points): 20 s on 4 vCPUs (AMD EPYC).", "Our DFT code, r²SCAN DFPT Γ-point phonons, permittivity and Born charges with their ground state (8 atoms, 135 k-points, 594-point k-mesh for the density and further k-points of its own for the field's response): 5.2 min on 16 vCPUs (AMD EPYC).", "pydefect, finite-size charge corrections, 150 runs: 2 to 3 s each on 4 vCPUs, summing to 5.3 min.", "Its runs, timed or not, include those on the perfect crystal, and any on an element, but not those behind its hull of competing phases."]}}